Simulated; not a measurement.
{"formula": "GeSb2Te4", "space_group": "R-3m", "property": "Seebeck coefficient against doping and temperature", "of": {"carriers": "holes"}, "method": {"name": "Boltzmann equation at a constant relaxation time, on r²SCAN's bands with spin–orbit coupling and without rVV10", "program": "The DFT code and BoltzTraP2 26.3.1", "known_error": "In our tests on six undoped semimetals at 300 K, it had the wrong sign in four, and missed the measured coefficients by 9 to 177 μV/K. In our tests on 18 doped crystals with gaps under 1 eV in r²SCAN, it missed 76 measured coefficients by 24 μV/K in the median, and nine in ten by under 100. Our checks add no k-points between the lines that a note describes, so a value can occasionally be off by several times what they show, above all where many bands cross near an edge, as in a supercell."}, "notes": ["The undoped values hang on the gap, and the coefficient above all on the assumption that electrons and holes have the same relaxation time.", "Each mass is that of one parabolic band with as many holes and the same conductivity or Seebeck coefficient. Those are of the holes alone, and count the undoped crystal's own among them.", "The values without an axis are for grains of all orientations side by side.", "While one sign of carrier conducts, the coefficient depends on how the relaxation time changes with energy, and not on its length. The second set of values has scattering in proportion to the density of states, which in doped crystals missed measurements by more, nearly always falling short, and sometimes had the wrong sign.", "The highest power factor is sought among the dopings of 10¹⁷ to 10²¹ per cm³ that give the coefficient the carriers' own sign, and leave the Fermi level within 0.5 eV of the gap.", "Doping only moves the Fermi level in the static crystal's bands, which is crude at 10²¹ per cm³. Phonon drag and polarons are left out, and whether the crystal can be so doped or so heated isn't calculated.", "The remaining notes are on the crystal's structure and ground state.", "Without spin–orbit coupling, a narrow gap in r²SCAN+rVV10 of a compound of Sb, Te, Hg or Tl can be too wide as well as too narrow.", "With spin–orbit coupling a gap in r²SCAN+rVV10 is usually too narrow, so it needn't be nearer the real one than the gap without."], "caution": "Some of these results are doubtful; see the notes after them.", "values": {"net_doping_per_cm3": [1e+18, 1e+19, 1e+20, 1e+21], "seebeck_coefficient_microvolt_per_K": {"300 K": [null, 148, 114, 35], "600 K": [74, 209, 182, 66], "900 K": [43, 94, 213, 101]}, "seebeck_coefficient_with_scattering_by_density_of_states_microvolt_per_K": {"300 K": [null, null, 8, -7], "600 K": [22, null, -9, -4], "900 K": [14, 14, 2, 0]}, "seebeck_coefficient_by_axis_microvolt_per_K": {"a": {"300 K": [null, 141, 104, 32], "600 K": [57, 191, 170, 63], "900 K": [24, 73, 199, 97]}, "c": {"300 K": [null, 264, 170, 42], "600 K": [246, 353, 238, 76], "900 K": [165, 216, 270, 114]}}, "conductivity_over_relaxation_time_1e18_per_ohm_m_s": {"300 K": [null, 2.0, 13, 79], "600 K": [1.4, 2.0, 12, 73], "900 K": [4.2, 4.4, 11, 66]}, "conductivity_over_relaxation_time_by_axis_1e18_per_ohm_m_s": {"a": {"300 K": [null, 2.9, 17, 88], "600 K": [1.9, 2.7, 15, 81], "900 K": [5.5, 5.7, 13, 73]}, "c": {"300 K": [null, 0.35, 5.8, 63], "600 K": [0.37, 0.67, 6.2, 57], "900 K": [1.7, 1.9, 6.1, 51]}}, "undoped_seebeck_coefficient_microvolt_per_K": {"300 K": 17, "600 K": 49, "900 K": 37}, "undoped_seebeck_coefficient_with_scattering_by_density_of_states_microvolt_per_K": {"300 K": 41, "600 K": 21, "900 K": 14}, "undoped_seebeck_coefficient_by_axis_microvolt_per_K": {"a": {"300 K": null, "600 K": 33, "900 K": 18}, "c": {"300 K": null, "600 K": 217, "900 K": 158}}, "undoped_conductivity_over_relaxation_time_1e18_per_ohm_m_s": {"300 K": null, "600 K": 1.4, "900 K": 4.2}, "undoped_conductivity_over_relaxation_time_by_axis_1e18_per_ohm_m_s": {"a": {"300 K": null, "600 K": 1.9, "900 K": 5.5}, "c": {"300 K": null, "600 K": 0.36, "900 K": 1.7}}, "undoped_carriers_of_each_sign_per_cm3": {"300 K": 3.5e+17, "600 K": 4.8e+18, "900 K": 2.1e+19}, "fermi_level_below_the_valence_band_top_eV": {"300 K": [0.03, 0.11, 0.22, 0.42], "600 K": [0.0, 0.05, 0.18, 0.41], "900 K": [-0.01, 0.01, 0.12, 0.38]}, "conductivity_mass_in_electron_masses": {"300 K": [null, 0.14, 0.21, 0.35], "600 K": [0.17, 0.19, 0.24, 0.39], "900 K": [0.26, 0.26, 0.29, 0.43]}, "seebeck_mass_in_electron_masses": {"300 K": [null, 0.28, 0.91, 1.2], "600 K": [0.47, 0.55, 0.89, 1.1], "900 K": [0.83, 0.85, 0.97, 1.2]}, "highest_power_factor_over_relaxation_time_1e10_W_per_m_K2_s": {"300 K": null, "600 K": 46, "900 K": 74}, "doping_at_that_power_factor_per_cm3": {"300 K": null, "600 K": 3e+20, "900 K": 5e+20}, "seebeck_coefficient_at_that_power_factor_microvolt_per_K": {"300 K": null, "600 K": 132, "900 K": 141}, "gap_of_these_bands_eV": 0.03}, "structure": {"cell": {"a": 4.26, "c": 41.376}, "sites": [["Ge", "3a", 0, 0, 0], ["Sb", "6c", 0, 0, 0.4224], ["Te", "6c", 0, 0, 0.1302], ["Te", "6c", 0, 0, 0.2928]], "relaxed_in": "r²SCAN+rVV10", "starting_structure": "a calculated one from the Alexandria database"}, "ground_state": {"method": "r²SCAN+rVV10", "program": "dft", "energy_above_hull_meV_per_atom": 8, "magnetic_order": "none"}, "notes_on_the_results": {"notes": ["The undoped crystal's own electrons and holes change the coefficient by 10 μV/K or more up to 10¹⁸ per cm³ at 300 K, up to 10¹⁹ at 600 K and up to 10²⁰ at 900 K, and the second set's often at heavier doping and lower temperature too. Those values hang on the gap, and on giving electrons and holes the same relaxation time. r²SCAN usually makes a gap too narrow. HSE06 gives these bands a gap of 0.21 eV.", "The bands have a gap of 0.03 eV, against a gap of 0.33 eV without spin–orbit coupling. A narrow gap or an overlap can change much with the method, and these results with it.", "The sums count the calculated bands' states within 1.2 eV of the band edges, with BoltzTraP2's limit on the Fermi function's argument (fd._FD_XMAX) set to 60. For the second set, our script finds the mean squared velocity at each energy in bins of 0.005 meV, on up to eight randomly shifted k-meshes.", "BoltzTraP2 interpolated the bands from 2,541 k-points that symmetry leaves distinct, and misses further points near the edges by about 1 meV. The crystal's lattice planes lie up to 13.8 Å apart, so each k-point near a band edge was put on a line of 16 across the zone, at right angles to those planes. As a check, the sums were repeated with lines of half as many, and with a Fourier series that is smoother from one line to the next, and on a coarser mesh of the interpolated bands, each time with other random shifts. That changes the given tables of Seebeck coefficients and conductivities by 5% or less, with a coefficient's size taken as at least 86 μV/K and at most 500. Any that it changes by over 5%, or doesn't give, is null, as is an axis's coefficient wherever its conductivity is. So is any mass or power factor that rests on one, or itself changes by over 10%, or whose best doping isn't settled."]}, "run_times": {"this_property": ["r²SCAN single point, 2 runs (7 atoms): 3 s (49 k-points) and 8 s (196 k-points) on 4 vCPUs.", "r²SCAN single point with band energies, 3 runs (7 atoms, 121 k-points): from 10 s (bands at 49 k-points) to 27 s (bands at 89 k-points) on 4 vCPUs, summing to 50 s.", "r²SCAN+SOC single point with band energies, 4 runs (7 atoms, 100 k-points): from 33 s (bands at 58 k-points) to 1.7 min (bands at 142 k-points) on 16 vCPUs, summing to 4.5 min.", "r²SCAN+SOC single point with band energies, 9 runs (7 atoms, 100 k-points): from 11 min to 25 min (both of those: bands at 247 k-points) on 4 vCPUs (Intel Xeon), summing to 2.8 h.", "BoltzTraP2, band interpolation and Boltzmann transport, 4 runs (7 atoms, 8 bands): from 29 s (1,289 irreducible k-points) to 85 s (2,541 irreducible k-points) on 4 vCPUs (Intel Xeon), summing to 3.8 min.", "Together these used 13 vCPU-hours."]}}